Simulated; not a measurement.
{"formula": "TiSiSe", "space_group": "P4/nmm", "property": "band gap", "method": {"name": "HSE06, without phonons or spin–orbit coupling", "program": "dft", "known_error": "In our tests HSE06 closed several narrow gaps, of up to 0.3 eV, and an optical one of 0.75 eV. A zero can also be false where the real crystal has a lower symmetry."}, "notes": ["The calculation keeps the crystal's symmetry, so it could miss a gap that needs orbitals or charges to order, or atoms to pair."], "structure": {"origin_choice": 2, "cell": {"a": 3.422, "c": 8.965}, "sites": [["Ti", "2c", 0.25, 0.25, 0.2263], ["Si", "2a", 0.75, 0.25, 0], ["Se", "2c", 0.25, 0.25, 0.6543]], "relaxed_in": "r²SCAN", "starting_structure": "a calculated one from the Open Quantum Materials Database"}, "values": {"band_gap_eV": 0.0}, "ground_state": {"method": "r²SCAN", "program": "dft", "energy_above_hull_meV_per_atom": 0, "band_gap_eV": 0.0, "magnetic_order": "none"}, "notes_on_the_results": {"notes": ["The valence and conduction bands overlap, by at least 0.35 eV."]}, "run_times": {"this_property": ["HSE06 single point with band energies (6 atoms, 128 k-points, bands at 12 k-points): 15 s on 16 vCPUs (AMD EPYC).", "HSE06 single point (6 atoms, 128 k-points): 11 s on 16 vCPUs (AMD EPYC).", "Together these used 6.9 vCPU-minutes."]}}